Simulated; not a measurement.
{"formula": "KAg2VBr6", "space_group": "P1", "property": "band gap", "method": {"name": "HSE06, without phonons or spin–orbit coupling", "program": "dft", "known_error": "In our tests on 44 magnetic insulators of 3d metals, HSE06 missed the measured gap, mostly an edge of absorption, by 0.7 eV on average, and was usually too wide."}, "notes": ["The least direct gap is taken within one spin.", "HSE06 can hold up moments and open a false gap in a compound that is really a metal, as many with one d electron or a mixed valence are.", "Coordinates of k are in the reciprocal axes of the conventional cell.", "The remaining notes are on the crystal's structure and ground state.", "r²SCAN+U+rVV10 can choose the wrong magnetic order, or give one to a crystal that really has none.", "With a U, an order of the d orbitals can distort a crystal far more than it really does."], "caution": "The crystal's structure or ground state is in some doubt; see the notes after the results.", "values": {"band_gap_eV": 1.69, "gap_type": "indirect", "valence_top_at": "zone-boundary point k = (0.5, 0.5, 0)", "conduction_bottom_at": "zone-boundary point k = (0.5, 0, 0)", "least_direct_gap_eV": 1.78, "least_direct_gap_at": "zone-boundary point k = (0.5, 0, 0.5)", "sizes_of_the_largest_moments_within_atomic_spheres_μB": {"V": 1.85}}, "structure": {"cell": {"a": 7.046, "b": 7.065, "c": 7.632, "alpha": 63.15, "beta": 63.25, "gamma": 60.63}, "sites": [["K", "1a", 0, 0, 0], ["Ag", "1a", 0.1804, 0.1747, 0.4574], ["Ag", "1a", 0.702, 0.7076, 0.8776], ["V", "1a", 0.5126, 0.5185, 0.4465], ["Br", "1a", 0.138, 0.7369, 0.6722], ["Br", "1a", 0.333, 0.5443, 0.2101], ["Br", "1a", 0.4479, 0.136, 0.6712], ["Br", "1a", 0.5465, 0.9034, 0.2094], ["Br", "1a", 0.7399, 0.4439, 0.6738], ["Br", "1a", 0.9003, 0.3426, 0.2096]], "relaxed_in": "r²SCAN+U+rVV10 (U = 1 eV on V)", "starting_structure": "a calculated one from the Alexandria database"}, "ground_state": {"method": "r²SCAN+U+rVV10", "program": "dft", "energy_above_hull_meV_per_atom": 51, "band_gap_eV": 0.52, "magnetic_order": "ferromagnetic", "kind_of_order_is_decided_in_this_method": false}, "notes_on_the_results": {"notes": ["Both edges belong to the majority spin.", "The remaining notes are on the crystal's structure and ground state.", "The crystal's relaxation began in space group R3 with 10 atoms in the primitive cell, and didn't keep that symmetry.", "The magnetic order is undecided, since the lowest states are too close to rank with confidence. The spins lie 7.0 Å or more apart and hardly couple, so they would be paramagnetic at all but the lowest temperatures.", "The gap depends on the order: in r²SCAN+U+rVV10 and on the same k-points, another state, with opposed spins and no net moment, has a gap that is 0.09 eV wider."]}, "run_times": {"this_property": ["HSE06 single point with band energies (10 atoms, 3×3×3 k-mesh, bands at 9 k-points, spin-polarised): 1.9 min on 16 vCPUs (Intel Xeon)."]}}